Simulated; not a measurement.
{"formula": "Ca2ScRh7P3", "space_group": "I-4m2", "property": "electric field gradients and quadrupole couplings", "method": {"name": "r²SCAN", "program": "dft", "known_error": "In our tests on 74 crystals, 83 quadrupole couplings of various elements lay typically 10% from the measured ones, and within 25% four times in five, though small ones can be far off."}, "notes": ["The gradients are for atoms at rest. Vzz is the tensor's principal value of largest size. A coupling is the size of eQVzz/h, for the isotope's tabulated quadrupole moment Q (Stone, IAEA, INDC(NDS)-0833, 2021). A site's number counts its element's sites in the structure's order."], "structure": {"cell": {"a": 4.001, "c": 26.205}, "sites": [["Ca", "4e", 0, 0, 0.1632], ["Sc", "2a", 0, 0, 0], ["Rh", "2b", 0, 0, 0.5], ["Rh", "4e", 0, 0, 0.2886], ["Rh", "4f", 0, 0.5, 0.0752], ["Rh", "4f", 0, 0.5, 0.5749], ["P", "2c", 0, 0.5, 0.25], ["P", "4e", 0, 0, 0.3793]], "relaxed_in": "r²SCAN", "starting_structure": "a guess, made by putting other elements into another crystal's structure, and relaxing or resizing it with learned potentials"}, "values": {"sites": {"Ca": {"Vzz_1e21_V_per_m2": -1.21, "asymmetry": 0.14, "isotope": "43Ca", "quadrupole_coupling_size_MHz": 1.19, "highest_NQR_line_MHz": 0.255}, "Sc": {"Vzz_1e21_V_per_m2": -0.7, "asymmetry": 0.0, "Vzz_axis": "along c", "isotope": "45Sc", "quadrupole_coupling_size_MHz": 3.73, "highest_NQR_line_MHz": 0.8}, "Rh1": {"Vzz_1e21_V_per_m2": -6.49, "asymmetry": 0.0}, "Rh2": {"Vzz_1e21_V_per_m2": -4.54, "asymmetry": 0.38}, "Rh3": {"Vzz_1e21_V_per_m2": 3.01, "asymmetry": 0.42}, "Rh4": {"Vzz_1e21_V_per_m2": 3.12, "asymmetry": 0.56}, "P1": {"Vzz_1e21_V_per_m2": -0.25, "asymmetry": 0.0}, "P2": {"Vzz_1e21_V_per_m2": 0.3, "asymmetry": 0.33}}}, "ground_state": {"method": "r²SCAN", "program": "dft", "energy_above_hull_meV_per_atom": 0, "magnetic_order": "none"}, "notes_on_the_results": {"notes": ["At Ca, Rh1, Rh2, Rh3, Rh4, P1 and P2, a coarser mesh of k-points may change the gradient by up to a quarter, or by 0.04 × 10²¹ V/m² where it is small."]}, "run_times": {"this_property": ["r²SCAN single point with electric field gradients (13 atoms, 1,024 k-points): 21 s on 16 vCPUs (AMD EPYC).", "r²SCAN single point with electric field gradients (13 atoms, 576 k-points): 38 s on 4 vCPUs (AMD EPYC).", "Together these used 8.1 vCPU-minutes."]}}